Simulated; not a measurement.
{"formula": "La2GaGe", "space_group": "P2_1/m", "property": "altermagnetism and spin splitting", "method": {"name": "r²SCAN", "program": "dft", "known_error": "Its classing of a given order agreed with a second analysis for all 137 antiferromagnets in our tests, so it is as sure as the calculated order and structure."}, "notes": ["In the calculated order, spins are parallel out to 7.48 Å, and opposed in all of the La2–La2 pairs at 7.61 Å and in none at 8.37 Å. An element's sites are numbered as they come in the structure. The real crystal's pattern can be another.", "The remaining notes are on the crystal's structure and ground state.", "r²SCAN can give a metal moments that are too large, or that the real one lacks, and can choose the wrong order."], "caution": "The crystal's structure or ground state is in some doubt; see the notes after the results.", "values": {"is_altermagnet": false, "largest_spin_moment_within_a_sphere_μB": 0.18}, "structure": {"cell": {"a": 6.195, "b": 4.187, "c": 8.954, "beta": 108.24}, "sites": [["La", "2e", 0.211, 0.25, 0.4281], ["La", "2e", 0.7118, 0.25, 0.9302], ["Ga", "2e", 0.6465, 0.25, 0.2843], ["Ge", "2e", 0.1435, 0.25, 0.7854]], "relaxed_in": "r²SCAN", "starting_structure": "a calculated one from the Alexandria database"}, "ground_state": {"method": "r²SCAN", "program": "dft", "energy_above_hull_meV_per_atom": 25, "magnetic_order": "antiferromagnetic", "kind_of_order_is_decided_in_this_method": false}, "notes_on_the_results": {"notes": ["It isn't an altermagnet, since a translation takes one spin's atoms to the other's, which makes the two spins' bands the same at every k-point. None of the orders that were searched is one.", "The remaining notes are on the crystal's structure and ground state.", "The magnetic order is undecided, since the lowest states are too close to rank with confidence."]}}